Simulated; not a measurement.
{"formula": "GaAlN2", "space_group": "Pmc2_1", "property": "Seebeck coefficient against doping and temperature", "of": {"carriers": "electrons"}, "method": {"name": "Boltzmann equation at a constant relaxation time, on r²SCAN's bands with spin–orbit coupling", "program": "The DFT code and BoltzTraP2 26.3.1"}, "notes": ["BoltzTraP2 interpolated the bands from 190 k-points that symmetry leaves distinct, and misses further points near the edges by about 1 meV.", "Each mass is that of one parabolic band with as many electrons and the same conductivity or Seebeck coefficient.", "The values without an axis are for grains of all orientations side by side.", "While one sign of carrier conducts, the coefficient depends on how the relaxation time changes with energy, and not on its length. The second set of values has scattering in proportion to the density of states, which in doped crystals missed measurements by more, nearly always falling short, and sometimes had the wrong sign.", "The highest power factor is sought among the dopings of 10¹⁷ to 10²¹ per cm³ that give the coefficient the carriers' own sign, and leave the Fermi level within 0.5 eV of the gap.", "Doping only moves the Fermi level in the static crystal's bands, which is crude at 10²¹ per cm³. Phonon drag and polarons are left out, and whether the crystal can be so doped or so heated isn't calculated.", "The remaining notes are on the crystal's structure and ground state.", "The gap in r²SCAN is typically 20 to 30% too narrow, by our tests."], "caution": "Some of these results are doubtful; see the notes after them.", "values": {"net_doping_per_cm3": [1e+18, 1e+19, 1e+20, 1e+21], "seebeck_coefficient_microvolt_per_K": {"300 K": [-320, -141, -38, null], "600 K": [-410, -219, -74, null], "900 K": [-464, -270, -106, null]}, "seebeck_coefficient_with_scattering_by_density_of_states_microvolt_per_K": {"300 K": [-271, -103, -20, null], "600 K": [-360, -173, -42, null], "900 K": [-412, -219, -65, null]}, "seebeck_coefficient_by_axis_microvolt_per_K": {"a": {"300 K": [-320, -141, -38, null], "600 K": [-410, -219, -74, null], "900 K": [-464, -270, -106, null]}, "b": {"300 K": [-320, -141, -38, null], "600 K": [-410, -220, -74, null], "900 K": [-465, -271, -106, null]}, "c": {"300 K": [-320, -141, -38, null], "600 K": [-410, -219, -74, null], "900 K": [-464, -270, -106, null]}}, "conductivity_over_relaxation_time_1e18_per_ohm_m_s": {"300 K": [0.11, 1.0, 9.3, null], "600 K": [0.1, 1.0, 9.1, null], "900 K": [0.098, 0.97, 8.9, null]}, "conductivity_over_relaxation_time_by_axis_1e18_per_ohm_m_s": {"a": {"300 K": [0.11, 1.1, 9.4, null], "600 K": [0.1, 1.0, 9.3, null], "900 K": [0.1, 0.99, 9.1, null]}, "b": {"300 K": [0.1, 0.99, 8.8, null], "600 K": [0.096, 0.95, 8.6, null], "900 K": [0.093, 0.92, 8.4, null]}, "c": {"300 K": [0.11, 1.1, 9.6, null], "600 K": [0.11, 1.0, 9.4, null], "900 K": [0.1, 1.0, 9.2, null]}}, "fermi_level_above_the_conduction_band_bottom_eV": {"300 K": [-0.03, 0.05, 0.28, null], "600 K": [-0.12, 0.02, 0.27, null], "900 K": [-0.22, -0.03, 0.26, null]}, "conductivity_mass_in_electron_masses": {"300 K": [0.26, 0.27, 0.3, null], "600 K": [0.28, 0.28, 0.31, null], "900 K": [0.29, 0.29, 0.32, null]}, "seebeck_mass_in_electron_masses": {"300 K": [0.26, 0.26, 0.27, null], "600 K": [0.26, 0.26, 0.27, null], "900 K": [0.27, 0.27, 0.28, null]}, "highest_power_factor_over_relaxation_time_1e10_W_per_m_K2_s": {"300 K": 2.1, "600 K": 5.7, "900 K": 10}, "doping_at_that_power_factor_per_cm3": {"300 K": 1e+19, "600 K": 3e+19, "900 K": 6e+19}, "seebeck_coefficient_at_that_power_factor_microvolt_per_K": {"300 K": -131, "600 K": -136, "900 K": -136}, "gap_of_these_bands_eV": 3.56}, "structure": {"cell": {"a": 3.145, "b": 5.438, "c": 5.093}, "sites": [["Ga", "2a", 0, 0.1683, 0], ["Al", "2b", 0.5, 0.3342, 0.4995], ["N", "2a", 0, 0.1734, 0.385], ["N", "2b", 0.5, 0.3404, 0.8712]], "relaxed_in": "r²SCAN", "starting_structure": "an ordered model of a disordered alloy, made by putting other elements into a structure from the Materials Project or the Crystallography Open Database and relaxing it with the learned potential PET-OMat"}, "ground_state": {"method": "r²SCAN", "program": "dft", "energy_above_hull_meV_per_atom": 3, "magnetic_order": "none"}, "notes_on_the_results": {"notes": ["The bands have a gap of 3.56 eV, against a gap of 3.56 eV without spin–orbit coupling.", "Within 0.3 eV of their bottom, the conduction bands have minima at Γ (one valley).", "A null Seebeck coefficient at one doping is where the Fermi level would lie over 0.5 eV beyond the gap, which wasn't calculated."], "on_the_method": {"known_error": "In our only tests with gaps over 1 eV in r²SCAN, on three oxides and TiCoSb, whose gaps reach 2.2 eV, it fell short of all 14 measured coefficients, typically by a third."}}, "run_times": {"this_property": ["r²SCAN+SOC single point with band energies, 2 runs (8 atoms, 108 k-points): 9 s (bands at 90 k-points) and 11 s (bands at 91 k-points) on 16 vCPUs.", "r²SCAN+SOC single point with band energies (8 atoms, 108 k-points, bands at 29 k-points): 16 s on 4 vCPUs (AMD EPYC).", "BoltzTraP2, band interpolation and Boltzmann transport (8 atoms, 14 bands, 190 irreducible k-points): 16 s on 4 vCPUs (AMD EPYC).", "BoltzTraP2, band interpolation and search for valleys (8 atoms, 14 bands, 190 irreducible k-points): 5 s on 4 vCPUs (Intel Xeon).", "Together these used 7.8 vCPU-minutes."]}}